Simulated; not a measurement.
{"formula": "La4Ni3Si", "space_group": "Pmm2", "property": "optical response and colour of a metal", "method": {"name": "r²SCAN", "program": "dft", "known_error": "In our tests on 21 metals, its reflectance near 633 nm missed the measured one by 4 percentage points in the median, but by 19 to 28 in copper, TiN and AuAl₂, and in an earlier test by 38 in VN."}, "notes": ["The spectrum is that of independent particles, without local fields or spin–orbit coupling. The free electrons' damping isn't calculated, but taken as 0.1 eV. The transitions between bands are smeared by 0.1 eV, and their lifetimes, which would smooth peaks and dips, are left out.", "A reflectance is a flat surface's at normal incidence, and the colour is that of its mirror reflection in daylight. They and ε are means over polarisations. The film is free-standing and has that mean ε, and the sunlight is AM1.5G. The sphere is far smaller than the wavelength, and a value for a range is a mean over photon energy.", "r²SCAN misplaces the f levels of La, so the transitions from or to them are unreliable.", "The lowest plasmon is taken as the first energy at which ε₁ rises through zero with an ε₂ under 2, or under 5 if that zero is sharp. The strongest peak of energy loss can lie far higher. Over 8 eV ε₁ often grazes zero, so the plasmon can be many eV wide, and another zero could have counted. Its energy hasn't been tested against measurement."], "values": {"unscreened_plasma_energy_of_free_electrons_eV": 2.5, "least_unscreened_plasma_energy_over_polarisations_eV": 2.14, "polarisation_of_plasmon_and_onset": "along b", "lowest_plasmon_eV": 11.88, "interband_onset_eV": null, "reflectance_percent": {"450 nm": 53, "550 nm": 54, "633 nm": 54, "650 nm": 54}, "permittivity_at_633_nm": {"ε1": 1.2, "ε2": 22}, "interband_ε2": {"0.5 eV": 59, "0.75 eV": 42, "1 eV": 32, "1.25 eV": 27, "1.5 eV": 24, "2 eV": 22, "3 eV": 14, "5 eV": 6.9}, "colour_CIELAB": {"L*": 78, "a*": 0, "b*": 1, "C*": 1}, "sunlight_absorbed_by_an_opaque_piece_percent": 43, "daylight_through_a_10_nm_film_percent": 22, "width_of_hyperbolic_range_eV": 0.0, "absorption_of_a_small_sphere_in_water_um2_per_um3": {"400 to 700 nm": 15, "700 to 1350 nm": 5.5}, "mean_interband_ε2_from_800_to_2500_nm": 35}, "structure": {"cell": {"a": 4.443, "b": 4.346, "c": 9.65}, "sites": [["La", "1a", 0, 0, 0], ["La", "1b", 0, 0.5, 0.3129], ["La", "1c", 0.5, 0, 0.4855], ["La", "1d", 0.5, 0.5, 0.7787], ["Ni", "1a", 0, 0, 0.691], ["Ni", "1b", 0, 0.5, 0.591], ["Ni", "1c", 0.5, 0, 0.2007], ["Si", "1d", 0.5, 0.5, 0.0992]], "relaxed_in": "r²SCAN", "starting_structure": "a calculated one from the Alexandria database"}, "ground_state": {"method": "r²SCAN", "program": "dft", "energy_above_hull_meV_per_atom": 34, "magnetic_order": "none"}, "notes_on_the_results": {"notes": ["The free electrons' plasma energy is 2.50 eV (2.1 along a, 3.1 along b and 2.2 along c). The plasmon is given for light polarised along b, where the crystal conducts best. That polarisation's ε₁ first rises through zero at 1.61 eV, but with an ε₂ of 18 that is too damped to count as a plasmon. The lowest zero that is sharp, or has little loss, is the plasmon at 11.88 eV.", "For light polarised along b, the ε₂ of the transitions between bands is already over 1 at 0.3 eV, the lowest energy that is looked at, so no onset is given. A clear window, in which it stays under 1 just above the plasmon, is looked for only where the plasmon lies under 5 eV.", "At 633 nm, by axis, ε is 3.5 + 18i along a, 0.51 + 19i along b and −0.37 + 30i along c. Depending on the polarisation, it reflects 50% along a, 52% along b and 60% along c, a contrast of 11 points by the unrounded values.", "The absorption of a small sphere of it in water has no strong, clear peak between 0.5 and 5 eV, but rises to 74 μm² per μm³ by 5 eV. The sphere's plasmon needs ε₁ near −3.5 and a small ε₂.", "From 0.38 eV to 1.61 eV, ε₁ is negative for one polarisation and positive for another, and that is the widest of several such stretches. But to count as hyperbolic it has to be larger in size than ε₂ in both, and no such range is 0.05 eV wide. Within that stretch it comes nearest at 0.96 eV, where ε is −2.4 + 33i along a, −15 + 33i along b and 18 + 38i along c."]}, "run_times": {"this_property": ["r²SCAN single point with independent-particle optics (8 atoms, 300 k-points, 75-point k-mesh for the optics, 168 bands, k·p interpolation between the k-points): 2.4 min on 4 vCPUs (AMD EPYC)."]}}